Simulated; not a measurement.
{"formula": "K3Ag2CdBr9", "space_group": "P-3m1", "property": "relaxed structure and formation energy", "method": {"name": "r²SCAN+rVV10", "program": "dft"}, "notes": ["A learned potential took the relaxation's first steps, and DFT finished it. No distortion of lower symmetry was looked for, except any that an order of spins or orbitals brings, so the crystal may be unstable against one.", "The hull is built from a list of measured and predicted phases of these elements, in the same method. Most of those were relaxed by a learned potential and then loosely by DFT, which in a few left the potential's cell as it was.", "In our tests the cohesive energies of 22 transition metals missed by 0.4 eV per atom on average, and a compound carries its elements' errors in proportion.", "The states at the Fermi level are averaged over about 0.1 eV.", "A label such as K1 counts that element's sites, in the structure's order.", "The formation energy is relative to bcc K, fcc Ag, hcp Cd and solid Br₂.", "Our list of phases has no other structure of this formula, so none was compared."], "caution": "Some of these results are doubtful; see the notes after them.", "structure": {"cell": {"a": 7.569, "c": 9.285}, "sites": [["K", "1a", 0, 0, 0], ["K", "2d", "1/3", "2/3", 0.3375], ["Ag", "2d", "1/3", "2/3", 0.8388], ["Cd", "1b", 0, 0, 0.5], ["Br", "3e", 0.5, 0, 0], ["Br", "6i", 0.1677, 0.8323, 0.6695]], "relaxed_in": "r²SCAN+rVV10", "before_relaxation": {"source": "a calculated one from the Alexandria database", "space_group": "P-3m1", "cell": {"a": 7.715, "c": 9.461}, "sites": [["K", "1a", 0, 0, 0], ["K", "2d", "1/3", "2/3", 0.3357], ["Ag", "2d", "1/3", "2/3", 0.8385], ["Cd", "1b", 0, 0, 0.5], ["Br", "3e", 0.5, 0, 0], ["Br", "6i", 0.1674, 0.8326, 0.6698]]}}, "values": {"formation_energy_eV_per_atom": -1.099, "energy_above_hull_meV_per_atom": 58, "cohesive_energy_eV_per_atom": 2.68, "band_gap_eV": 0.0, "states_at_fermi_level_per_eV_per_atom": 0.21, "unenhanced_sommerfeld_coefficient_mJ_per_K2_per_mol_of_atoms": 0.5, "density_g_per_cm3": 4.2, "volume_Å3_per_atom": 30.71, "magnetic_order": "none", "dimensions_of_bonding": 3, "is_polar": false, "nearest_neighbours_Å": {"Ag–Br": 2.65, "Cd–Br": 2.7, "K–Br": 3.77}, "neighbours": {"K1": "12 Br at 3.78 Å [KBr₁₂ cuboctahedron]", "K2": "12 Br (3 at 3.77, 6 at 3.78 and 3 at 3.82 Å) [KBr₁₂ cuboctahedron]", "Ag": "6 Br (3 at 2.65 and 3 at 2.68 Å) [AgBr₆ octahedron]", "Cd": "6 Br at 2.70 Å [CdBr₆ octahedron]", "Br1": "2 Ag at 2.65 Å (180° apart) and 4 K (2 at 3.78 and 2 at 3.82 Å)", "Br2": "1 Ag at 2.68 Å, 1 Cd at 2.70 Å (Ag–Br–Cd 180°) and 4 K (1 at 3.77 and 3 at 3.78 Å)"}, "lowest_mixture_of_other_formulas": [{"formula": "KAgBr3", "space_group": "Pnma", "share_of_atoms": 0.667, "formation_energy_eV_per_atom": -1.013, "structure_is_from": "Alexandria"}, {"formula": "KCdBr3", "space_group": "Pnma", "share_of_atoms": 0.333, "formation_energy_eV_per_atom": -1.446, "structure_is_by_analogy": true}], "energy_above_that_mixture_meV_per_atom": 58}, "notes_on_the_results": {"notes": ["Through its 6 Br, Ag shares corners with 3 Ag (Ag–Br–Ag 180°) and 3 Cd. Through its 6 Br, Cd shares corners with 6 Ag. That count leaves out K.", "No lower state came from starting with parallel or opposed spins.", "Its Fermi level lies about 0.5 eV below a gap of about 1.5 eV, with 2 holes between them for every 15 atoms.", "By the formula's charges, there are holes on its Ag or its anions, which r²SCAN+rVV10 may spread too far. So the real crystal may have moments or a gap, as most other salts with such holes do in our calculations."], "on_the_method": {"known_error": "On compounds with a large volume per atom in our tests, it missed measured formation enthalpies by 0.06 eV per atom and volumes by 1.7% on average. Its competing phases and elements may have used any of our builds. Put on one zero, their energies agreed within 0.13 meV per atom in nine of ten, but about one magnetic run in fifty ended in another state."}}, "run_times": {"relaxation_and_ground_state": ["The learned potential PET-MAD, first guess at the structure, which DFT may not use (15 atoms): 19 s on 4 vCPUs (AMD EPYC).", "r²SCAN+rVV10 single point, 2 runs (15 atoms): 28 s (4×4×4 k-mesh, light settings) and 31 s (18 k-points, spin-polarised) on 4 vCPUs (Intel Xeon).", "r²SCAN+rVV10 single point, 9 runs (spin-polarised, light settings): from 7 s to 29 s (both of those: 30 atoms, 32 k-points) on 16 vCPUs, summing to 2.1 min.", "r²SCAN+rVV10 relaxation, 2 runs (15 atoms): 16 s (243 k-points, 2 steps) and 19 s (100 k-points, 5 steps) on 16 vCPUs (Intel Xeon).", "r²SCAN+rVV10 single point with band energies (15 atoms, 135 k-points, bands at 84 k-points): 9 s on 16 vCPUs (AMD EPYC).", "Together these used 51 vCPU-minutes."]}}